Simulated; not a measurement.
{"material": "Fm-3m ZrN(100) on Pm-3m HfIr₃(110)", "family": "joints between two conductors", "design": {"substrate": "HfIr3", "film": "ZrN", "fit": 1}, "method": "One abrupt interface between two stoichiometric slabs in vacuum, at 0 K, with the film strained to the substrate. Indices are on the axes of each space group's standard setting. Each crystal was relaxed beforehand in r²SCAN+rVV10 in VASP. The learned potential PET-MAD ranked its faces and endings, and with D3 chose the arrangement, and but for magnetic metals and some other magnets set the film's thinning and inner displacements and each slab's far face, which DFT holds as they are. r²SCAN+rVV10 in our DFT code (PAW, 480 eV, dipole correction) relaxed up to 6 Å on each side of the interface, and the same atoms of each slab alone, for up to three pairs of endings. The values are those of the pair with the highest work of separation less the cost of its two cuts, which is the potential's less what the bare slabs gain in DFT.", "check_against_measurements": {"summary": "The works were compared with published values for 30 pairs. The 6 pairs of solid elements, whose values rest on estimated surface energies, were 0.27 J/m² off (root mean square), but the 24 of a metal on a carbide, nitride or boride, mostly measured as liquid drops and then raised by 28% (the median by which the solid metals' calculated surface energies exceed their liquids' measured surface tensions), were 1.3 J/m² too high on average, and their differences hardly beat predicting none (1.15 against 1.26 J/m²). The work functions of 41 faces, nearly all of elements, were 0.31 eV off, and 0.11 eV too low on average. Works between other compounds, and the distance, are unchecked. About a fifth of the library was added after this comparison: most of its magnets, ordered alloys and semimetals, every crystal of over 24 atoms, and those with Pr, Nd or a noble gas.", "properties": {"work of separation": {"bar": "missed, with an error in a change of 1.18 J/m², against a bar of 0.45 and 1.44 for predicting no change", "least_change_taken_as_resolved": "1.45 J/m²"}, "contact potential": {"bar": "missed, with an error in a change of 0.41 eV, against a bar of 0.30 and 0.82 for predicting no change", "least_change_taken_as_resolved": "0.45 eV"}}}, "warnings": ["Nothing tests how far the two crystals would react in time, or whether this interface could be grown. Other faces, endings or oxygen contents can give very different values."], "substrate": {"formula": "HfIr3", "space_group": "Pm-3m", "lattice_lengths_A": [3.926, 3.926, 3.926], "face": "(110)", "cells_in_the_ending": 1, "outer_planes_before_relaxing": "Ir₂, HfIr at 1.4 Å, Ir₂ at 2.8 Å", "on_the_relaxed_bare_face": "each element's outermost atom lies at a depth of 0.0 Å for Ir and 1.2 Å for Hf", "bare_work_function_eV": 4.74}, "film": {"formula": "ZrN", "space_group": "Fm-3m", "lattice_lengths_A": [4.58, 4.58, 4.58], "face": "(100)", "cells_in_the_ending": 1, "outer_planes_before_relaxing": "ZrN, ZrN at 2.3 Å", "on_the_relaxed_bare_face": "each element's outermost atom lies at a depth of 0.0 Å for N and 0.2 Å for Zr", "note": "The lattice lengths are the unstrained crystal's, and the bare levels the strained film's.", "bare_work_function_eV": 2.22}, "fit": "6 cells of ZrN(100) on 3 of HfIr₃(110), with [011] along [1-11], in 65.4 Å² and 132 atoms; the film is strained by +5.0% and −1.0% in the plane and −0.5% along its normal", "values": {"work_of_separation_J_per_m2": 3.55, "shortest_distance_across_A": 2.21, "contact_potential_eV": -2.52}, "standard_errors": {}, "definitions": {"work_of_separation_J_per_m2": "The energy to part the interface into two relaxed slabs, with the film still strained.", "shortest_distance_across_A": "The shortest distance between an atom of the substrate and one of the film.", "contact_potential_eV": "The film's work function less the substrate's, on the bare faces that join."}, "search": ["the learned potential PET-MAD, with D3's dispersion, relaxed 32 placings of 2 pairs of endings, and has a work of separation of 3.49 J/m² for this one", "HfIr₃ ends, before relaxing and in one cell of its face, in Ir₂, HfIr at 1.4 Å, Ir₂ at 2.8 Å", "ZrN ends, before relaxing and in one cell of its face, in ZrN, ZrN at 2.3 Å"], "other_endings": ["in the same DFT with HfIr₃ ending in HfIr, Ir₂ at 1.4 Å, HfIr at 2.8 Å, which ranks 1.06 J/m² behind: contact potential −1.89 eV and work of separation 2.48 J/m², with a bare work function of 4.11 eV for HfIr₃ and N–Ir nearest across (its joined cell's furthest atom, of Ir, moved 1.48 Å; less sure, for a rearranged joined cell)"], "bonding": "shortest distance across 2.21 Å (N–Ir, the film's atom first); contacts within 1.17 times their covalent radii and 0.7 Å of both atoms' shortest: N–Ir 6.1 per nm² at 2.21–2.29 Å, Zr–Ir 16.8 per nm² at 2.49–3.05 Å", "structure": {"cell_A": [[3.926, 5.552, 0.0], [-7.852, 5.552, 0.0], [0.0, 0.0, 40.32]], "symbols": "Hf Ir Ir Ir Hf Ir Ir Ir Hf Ir Ir Ir Hf Ir Ir Ir Hf Ir Ir Ir Hf Ir Ir Ir Hf Ir Ir Ir Hf Ir Ir Ir Hf Ir Ir Ir Hf Ir Ir Ir Hf Ir Ir Ir Hf Ir Ir Ir Hf Ir Ir Ir Hf Ir Ir Ir Hf Ir Ir Ir Zr N Zr N Zr N Zr N Zr N Zr N Zr N Zr N Zr N Zr N Zr N Zr N Zr N Zr N Zr N Zr N Zr N Zr N Zr N Zr N Zr N Zr N Zr N Zr N Zr N Zr N Zr N Zr N Zr N Zr N Zr N Zr N Zr N Zr N Zr N Zr N", "substrate_atoms": 60, "positions_from_the_learned_potential_A": [[-3.93, 8.33, 7.17], [-3.92, 5.55, 7.19], [-5.89, 4.17, 8.41], [-1.96, 6.93, 8.41], [-3.93, 5.55, 9.87], [-3.92, 8.33, 9.82], [-1.96, 6.95, 11.23], [-1.96, 9.71, 11.23], [-3.93, 8.33, 12.63], [-3.93, 5.55, 12.63], [-5.89, 4.16, 14.01], [-1.96, 6.94, 14.01], [-3.92, 5.57, 15.42], [-3.94, 8.33, 15.44], [-1.97, 6.95, 16.81], [-1.97, 9.71, 16.71], [-3.93, 8.33, 18.27], [-3.86, 5.62, 18.22], [-5.83, 4.27, 19.33], [-1.76, 6.96, 19.6], [-0.0, 2.78, 7.17], [-3.92, 11.1, 7.19], [1.96, 4.17, 8.41], [-5.89, 6.93, 8.41], [3.92, 5.55, 9.87], [0.0, 2.77, 9.82], [-5.89, 6.95, 11.23], [1.96, 4.16, 11.23], [0.0, 2.78, 12.63], [0.0, 0.0, 12.63], [1.96, 4.16, 14.01], [-5.89, 6.94, 14.01], [-0.0, 0.0, 15.39], [0.01, 2.77, 15.44], [-5.89, 6.96, 16.85], [1.96, 4.15, 16.85], [0.0, 2.78, 18.27], [-0.0, 0.0, 18.24], [1.9, 4.29, 19.57], [-5.83, 6.82, 19.57], [-0.0, 8.33, 7.17], [0.0, 5.55, 7.19], [-1.96, 4.17, 8.41], [1.96, 6.93, 8.41], [-0.0, 5.55, 9.87], [0.0, 8.33, 9.82], [-1.96, 1.39, 11.23], [-1.96, 4.16, 11.23], [-3.93, 2.78, 12.63], [0.0, 5.55, 12.63], [-1.96, 4.16, 14.01], [-1.96, 1.39, 14.01], [-0.01, 5.54, 15.42], [-3.92, 2.78, 15.37], [-1.96, 1.4, 16.71], [-1.96, 4.15, 16.82], [-3.93, 2.78, 18.05], [-0.06, 5.49, 18.22], [-2.16, 4.14, 19.6], [1.91, 6.85, 19.33], [-0.99, 6.94, 32.98], [-0.66, 4.63, 33.15], [-3.28, 6.48, 30.8], [-0.99, 6.94, 30.84], [-0.99, 6.94, 28.54], [-1.32, 9.26, 28.54], [-3.28, 6.48, 26.26], [-0.99, 6.94, 26.26], [-1.02, 6.92, 23.98], [-3.3, 6.46, 23.89], [-3.44, 6.4, 21.49], [-0.97, 6.93, 21.74], [1.62, 5.09, 32.98], [1.95, 2.78, 33.15], [-0.67, 4.63, 30.8], [1.63, 5.09, 30.84], [1.62, 5.09, 28.54], [1.3, 7.41, 28.54], [-0.67, 4.63, 26.26], [1.62, 5.09, 26.26], [1.66, 5.13, 23.98], [-0.65, 4.65, 23.89], [-0.52, 4.7, 21.51], [1.66, 5.06, 21.76], [-3.61, 8.79, 32.98], [-3.28, 6.48, 33.15], [1.95, 2.78, 30.8], [-3.61, 8.79, 30.84], [-3.61, 8.79, 28.54], [3.91, 5.56, 28.54], [1.95, 2.78, 26.26], [-3.61, 8.79, 26.26], [-3.61, 8.81, 24.0], [1.95, 2.78, 24.0], [1.95, 2.78, 21.74], [-3.65, 8.73, 21.89], [-2.96, 4.17, 32.98], [1.3, 7.41, 33.15], [-1.32, 9.26, 30.8], [-2.96, 4.17, 30.84], [-2.96, 4.17, 28.54], [-3.28, 6.48, 28.54], [-1.32, 9.26, 26.26], [-2.96, 4.17, 26.26], [-2.94, 4.2, 23.98], [-1.33, 9.26, 23.95], [-1.43, 9.09, 21.65], [-2.98, 4.18, 21.74], [-0.34, 2.32, 32.98], [3.92, 5.56, 33.15], [1.3, 7.41, 30.8], [-0.34, 2.32, 30.84], [-0.34, 2.32, 28.54], [-0.67, 4.63, 28.54], [1.3, 7.41, 26.26], [-0.34, 2.32, 26.26], [-0.34, 2.31, 24.0], [1.3, 7.41, 23.95], [-2.54, 2.02, 21.65], [-0.3, 2.38, 21.89], [-5.57, 6.02, 32.98], [-1.32, 9.26, 33.15], [3.91, 5.56, 30.8], [-5.57, 6.02, 30.84], [-5.57, 6.02, 28.54], [1.95, 2.78, 28.54], [3.91, 5.56, 26.26], [-5.57, 6.02, 26.26], [-5.61, 5.99, 23.98], [3.91, 5.56, 23.93], [3.91, 5.56, 21.23], [-5.62, 6.05, 21.76]], "relaxed_positions_A": [[-3.93, 8.33, 7.17], [-3.92, 5.55, 7.19], [-5.89, 4.17, 8.41], [-1.96, 6.93, 8.41], [-3.93, 5.55, 9.87], [-3.92, 8.33, 9.82], [-1.96, 6.95, 11.23], [-1.96, 9.71, 11.23], [-3.93, 8.33, 12.63], [-3.93, 5.55, 12.63], [-5.89, 4.16, 14.01], [-1.96, 6.94, 14.01], [-3.92, 5.56, 15.41], [-3.94, 8.33, 15.43], [-1.98, 6.96, 16.83], [-1.98, 9.7, 16.72], [-3.92, 8.33, 18.26], [-3.85, 5.6, 18.21], [-5.83, 4.28, 19.33], [-1.7, 7.0, 19.65], [0.0, 2.78, 7.17], [-3.92, 11.1, 7.19], [1.96, 4.17, 8.41], [-5.89, 6.93, 8.41], [3.92, 5.55, 9.87], [0.0, 2.77, 9.82], [-5.89, 6.95, 11.23], [1.96, 4.16, 11.23], [0.0, 2.78, 12.63], [0.0, 0.0, 12.63], [1.96, 4.16, 14.01], [-5.89, 6.94, 14.01], [-0.0, 0.0, 15.39], [0.02, 2.77, 15.43], [-5.89, 6.96, 16.86], [1.96, 4.15, 16.86], [-0.0, 2.78, 18.26], [-0.0, 0.0, 18.25], [1.88, 4.27, 19.6], [-5.81, 6.84, 19.6], [0.0, 8.33, 7.17], [0.0, 5.55, 7.19], [-1.96, 4.17, 8.41], [1.96, 6.93, 8.41], [-0.0, 5.55, 9.87], [0.0, 8.33, 9.82], [-1.96, 1.39, 11.23], [-1.96, 4.16, 11.23], [-3.93, 2.78, 12.63], [0.0, 5.55, 12.63], [-1.96, 4.16, 14.01], [-1.96, 1.39, 14.01], [-0.01, 5.54, 15.41], [-3.93, 2.78, 15.36], [-1.95, 1.41, 16.72], [-1.95, 4.15, 16.83], [-3.93, 2.78, 18.03], [-0.07, 5.51, 18.21], [-2.23, 4.11, 19.64], [1.9, 6.83, 19.33], [-0.99, 6.94, 32.98], [-0.66, 4.63, 33.15], [-3.28, 6.48, 30.81], [-0.99, 6.94, 30.84], [-0.99, 6.94, 28.54], [-1.31, 9.25, 28.54], [-3.28, 6.48, 26.27], [-0.99, 6.94, 26.27], [-1.0, 6.92, 23.98], [-3.3, 6.45, 23.9], [-3.41, 6.42, 21.52], [-0.99, 6.92, 21.74], [1.63, 5.09, 32.98], [1.96, 2.78, 33.15], [-0.66, 4.63, 30.81], [1.63, 5.09, 30.84], [1.63, 5.09, 28.54], [1.3, 7.4, 28.54], [-0.66, 4.63, 26.27], [1.63, 5.09, 26.27], [1.67, 5.13, 23.99], [-0.64, 4.65, 23.9], [-0.52, 4.69, 21.52], [1.67, 5.07, 21.73], [-3.6, 8.79, 32.98], [-3.28, 6.48, 33.15], [1.96, 2.78, 30.81], [-3.6, 8.79, 30.84], [-3.6, 8.79, 28.54], [3.92, 5.55, 28.54], [1.96, 2.78, 26.27], [-3.6, 8.79, 26.27], [-3.59, 8.8, 24.0], [1.96, 2.78, 24.01], [1.96, 2.78, 21.75], [-3.64, 8.76, 21.92], [-2.95, 4.16, 32.98], [1.3, 7.4, 33.15], [-1.32, 9.25, 30.81], [-2.95, 4.16, 30.84], [-2.95, 4.17, 28.54], [-3.28, 6.48, 28.54], [-1.31, 9.25, 26.27], [-2.95, 4.17, 26.27], [-2.94, 4.19, 23.98], [-1.32, 9.25, 23.95], [-1.41, 9.12, 21.66], [-2.95, 4.18, 21.74], [-0.33, 2.31, 32.98], [3.92, 5.55, 33.15], [1.3, 7.4, 30.81], [-0.33, 2.31, 30.84], [-0.33, 2.31, 28.54], [-0.66, 4.63, 28.54], [1.3, 7.4, 26.27], [-0.33, 2.31, 26.27], [-0.35, 2.31, 24.0], [1.31, 7.4, 23.95], [-2.53, 1.99, 21.66], [-0.29, 2.34, 21.92], [-5.57, 6.01, 32.98], [-1.31, 9.25, 33.15], [3.92, 5.55, 30.81], [-5.57, 6.01, 30.84], [-5.57, 6.02, 28.54], [1.96, 2.78, 28.54], [3.92, 5.55, 26.27], [-5.57, 6.02, 26.27], [-5.61, 5.98, 23.99], [3.92, 5.55, 23.96], [3.92, 5.55, 21.21], [-5.61, 6.04, 21.74]], "largest_force_eV_per_A": 0.059}, "run_times": ["structure search with the learned potential PET-MAD and D3 (132 atoms): 201 s on 16 vCPUs (AMD EPYC).", "r²SCAN+rVV10 relaxation of a slab in our DFT code, 5 runs (60 to 132 atoms): 124 to 600 s each on 16 vCPUs (Intel Xeon).", "r²SCAN+rVV10 single point of a slab in our DFT code, 2 runs (132 atoms): 286 to 354 s each on 60 vCPUs (Intel Xeon).", "r²SCAN+rVV10 single point of a slab in our DFT code, 3 runs (60 to 72 atoms): 172 to 352 s each on 16 vCPUs (Intel Xeon)."]}